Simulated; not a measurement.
{"conductor": "W (bcc)", "space_group": "Im-3m (229)", "shape": "a free-standing (110) film", "atoms_in_the_bare_cut's_repeat": "W13", "nominal_thickness_nm_at_r²SCAN's_lattice": 2.92, "series": ["The (110) films of W (bcc)", "Conductors' bare films of about 3 nm in thickness"], "about": "The ballistic conductance counts the channels that are open along the current, with the atoms at rest. It's the most that this perfect periodic structure could pass, with ideal contacts, and isn't a resistivity: a real line conducts far less once it's longer than a mean free path, and roughness can scatter its surface's states most.", "method": "Plane-wave PAW DFT in VASP, in r²SCAN, PBEsol, RPBE and PBEsol+SOC, at 450 eV, with the datasets W_sv, about 15 Å of vacuum and no dipole correction. The structure is r²SCAN's, and in PBEsol and RPBE it's scaled evenly to that method's own bulk volume, without being relaxed again. PBEsol+SOC adds spin–orbit coupling to PBEsol's converged potential, without further self-consistency. The self-consistent run, which gives the work function, has a Gaussian smearing of 0.06 eV, and k-points that span 60 Å or more. In its fixed potential we took the bands and their slopes at 330 k-points in r²SCAN. Our own script then continued each level linearly across its cell of that mesh, found the chemical potential at 300 K, and averaged the number of open channels over the electrons' energies. The bulk's values are calculated likewise, along the same direction. The nominal thickness is that of a layer that holds the conductor's atoms at the bulk's mean volume for an atom. The excess energy is at 0 K, over as much of the bulk crystal as its atoms make. 1 fΩ m² is 10⁻¹⁵ Ω m², and one quantum is 77.5 µS.", "structure_found_by": "It's a flat cut through the crystal. It keeps r²SCAN's bulk lattice along its plane, in the shortest repeat. PBEsol relaxed all its atoms, both as cut and from a shaken start with no symmetry. The shaken one ended no lower, to within 6 meV, so r²SCAN then relaxed the other. Longer repeats and other packings weren't searched, so it needn't be the lowest form, and a real film might reconstruct or break up. r²SCAN's relaxation has 0.1 eV of smearing, and k-points that span 40 Å or more. With those it also tried a start with parallel moments and one with mixed signs. No moment of 0.1 μB stayed that lowers the cell by 3 meV, so the final runs start with no spin.", "tests": "Our sums gave free electrons' exact conductance within 1% in one, two and three dimensions, but they can miscount at a node or a small gap, usually upwards, unless the mesh there is very fine. Several metals' bulk conductances are within about 1% of those that a second code, our DFT code, gave by another method, and CoSi's and CuAl2's within 3%. A finer mesh moved most tested bulks' by at most about 1%. In seven films, of Cu, Ru, Mo, NiAl, MoP, CoSi and NbAs, a cutoff of 600 eV, 5 Å more vacuum, denser k-points or a finer mesh for the bands moved r²SCAN's conductance by at most 1.1%, its excess energy by 0.4% and its work function by 0.03 eV (0.7%). ", "lab_check": "The conductance hasn't been checked against measurements. The work functions missed our check, on 24 clean faces of ten elements, in films of 1.5 nm or more, against Derry, Kern and Worth's recommended values (as arXiv:1902.07811 quotes them). On average r²SCAN's were 0.28 eV (5.9%) off, PBEsol's 0.20 eV (4.2%) and RPBE's 0.41 eV (8.7%), mostly too low, where our mark was 5%. Their changes between faces were 38 to 43% off, against a mark of 35%, though about 89% had the right sign.", "results": {"r²SCAN": {"ballistic_conductance_along": {"[1-1-1]": {"in_quanta_of_2e2_over_h_per_nm_of_width": 34.7, "per_area_of_the_cross_section_per_fOhm_m2": 0.921, "the_bulk's_per_fOhm_m2": 0.834, "over_the_bulk's": 1.1, "quanta_with_the_chemical_potential_shifted_by_eV": {"-0.2": 32.0, "-0.1": 32.7, "+0.1": 37.3, "+0.2": 40.8}, "conductivity_over_the_bulk's_if_all_states_had_one_lifetime": 0.945}, "[001]": {"in_quanta_of_2e2_over_h_per_nm_of_width": 36.7, "per_area_of_the_cross_section_per_fOhm_m2": 0.975, "the_bulk's_per_fOhm_m2": 0.875, "over_the_bulk's": 1.11, "quanta_with_the_chemical_potential_shifted_by_eV": {"-0.2": 34.7, "-0.1": 34.8, "+0.1": 38.9, "+0.2": 42.4}, "conductivity_over_the_bulk's_if_all_states_had_one_lifetime": 0.985}}, "density_of_states_at_the_chemical_potential_per_eV_and_atom_of_the_conductor": 0.478, "the_bulk's_density_of_states": 0.37, "work_function_eV": 4.86, "excess_energy_eV_per_atom": 0.241, "excess_energy_per_nominal_surface_J_m2": 3.53}, "PBEsol": {"lengths_scaled_by": 0.9949, "ballistic_conductance_along": {"[1-1-1]": {"in_quanta_of_2e2_over_h_per_nm_of_width": 38.3, "per_area_of_the_cross_section_per_fOhm_m2": 1.02, "the_bulk's_per_fOhm_m2": 0.953, "over_the_bulk's": 1.07, "quanta_with_the_chemical_potential_shifted_by_eV": {"-0.2": 35.2, "-0.1": 35.9, "+0.1": 41.9, "+0.2": 45.0}, "conductivity_over_the_bulk's_if_all_states_had_one_lifetime": 0.926}, "[001]": {"in_quanta_of_2e2_over_h_per_nm_of_width": 39.5, "per_area_of_the_cross_section_per_fOhm_m2": 1.06, "the_bulk's_per_fOhm_m2": 0.989, "over_the_bulk's": 1.07, "quanta_with_the_chemical_potential_shifted_by_eV": {"-0.2": 36.9, "-0.1": 37.3, "+0.1": 42.9, "+0.2": 45.8}, "conductivity_over_the_bulk's_if_all_states_had_one_lifetime": 0.941}}, "density_of_states_at_the_chemical_potential_per_eV_and_atom_of_the_conductor": 0.546, "the_bulk's_density_of_states": 0.442, "work_function_eV": 4.9, "excess_energy_eV_per_atom": 0.242, "excess_energy_per_nominal_surface_J_m2": 3.58}, "RPBE": {"lengths_scaled_by": 1.008, "ballistic_conductance_along": {"[1-1-1]": {"in_quanta_of_2e2_over_h_per_nm_of_width": 35.6, "per_area_of_the_cross_section_per_fOhm_m2": 0.937, "the_bulk's_per_fOhm_m2": 0.862, "over_the_bulk's": 1.09, "quanta_with_the_chemical_potential_shifted_by_eV": {"-0.2": 32.9, "-0.1": 33.1, "+0.1": 39.1, "+0.2": 42.5}, "conductivity_over_the_bulk's_if_all_states_had_one_lifetime": 0.923}, "[001]": {"in_quanta_of_2e2_over_h_per_nm_of_width": 37.7, "per_area_of_the_cross_section_per_fOhm_m2": 0.994, "the_bulk's_per_fOhm_m2": 0.901, "over_the_bulk's": 1.1, "quanta_with_the_chemical_potential_shifted_by_eV": {"-0.2": 35.1, "-0.1": 35.2, "+0.1": 40.4, "+0.2": 43.8}, "conductivity_over_the_bulk's_if_all_states_had_one_lifetime": 0.965}}, "density_of_states_at_the_chemical_potential_per_eV_and_atom_of_the_conductor": 0.546, "the_bulk's_density_of_states": 0.428, "work_function_eV": 4.66, "excess_energy_eV_per_atom": 0.216, "excess_energy_per_nominal_surface_J_m2": 3.1}, "PBEsol+SOC": {"lengths_scaled_by": 0.9949, "ballistic_conductance_along": {"[1-1-1]": {"in_quanta_of_2e2_over_h_per_nm_of_width": 35.5, "per_area_of_the_cross_section_per_fOhm_m2": 0.947, "the_bulk's_per_fOhm_m2": 0.869, "over_the_bulk's": 1.09, "quanta_with_the_chemical_potential_shifted_by_eV": {"-0.2": 33.0, "-0.1": 33.6, "+0.1": 37.5, "+0.2": 40.1}, "conductivity_over_the_bulk's_if_all_states_had_one_lifetime": 0.929}, "[001]": {"in_quanta_of_2e2_over_h_per_nm_of_width": 36.4, "per_area_of_the_cross_section_per_fOhm_m2": 0.973, "the_bulk's_per_fOhm_m2": 0.89, "over_the_bulk's": 1.09, "quanta_with_the_chemical_potential_shifted_by_eV": {"-0.2": 34.7, "-0.1": 34.9, "+0.1": 38.1, "+0.2": 40.6}, "conductivity_over_the_bulk's_if_all_states_had_one_lifetime": 0.958}}, "density_of_states_at_the_chemical_potential_per_eV_and_atom_of_the_conductor": 0.517, "the_bulk's_density_of_states": 0.411}}, "agreement_on_the_conductance_per_area": {"[1-1-1]": {"range_across_methods_as_percent_of_their_mean": 11, "it_is": "above the bulk's in every method"}, "[001]": {"range_across_methods_as_percent_of_their_mean": 8, "it_is": "above the bulk's in every method"}}, "inside_the_film": {"about": "In r²SCAN. The shares of the conductance along [1-1-1] weigh each state by its projections on the atoms' spheres, which favour d orbitals.", "layers": 13, "spacings_of_the_top_layers_in_the_bulk_and_here_A": [[2.244, 2.163], [2.244, 2.254], [2.244, 2.241]], "percent_of_the_conductance_by_layer_from_the_top": [["W", 13.9], ["W", 6.6], ["W", 6.9], ["W", 6.5], ["W", 6.4], ["W", 6.3], ["W", 6.5], ["W", 6.3], ["W", 6.4], ["W", 6.5], ["W", 6.9], ["W", 6.6], ["W", 13.9]]}, "structure_in_r²SCAN": {"repeat_A": [[2.7477, 0.0, 0.0], [-0.9159, 2.5906, 0.0]], "currents'_directions": {"[1-1-1]": [1.0, 0.0, 0.0], "[001]": [0.577, 0.816, 0.0]}, "atoms_A": [["W", 0.0, 0.0, 7.56], ["W", 0.916, 1.295, 9.723], ["W", 0.0, 0.0, 11.977], ["W", 0.916, 1.295, 14.218], ["W", 0.0, 0.0, 16.464], ["W", 0.916, 1.295, 18.705], ["W", 0.0, 0.0, 20.95], ["W", 0.916, 1.295, 23.195], ["W", 0.0, 0.0, 25.436], ["W", 0.916, 1.295, 27.682], ["W", 0.0, 0.0, 29.923], ["W", 0.916, 1.295, 32.177], ["W", 0.0, 0.0, 34.34]]}, "run_times": ["r²SCAN relaxation of a bulk crystal, in VASP, 2 runs (1 atoms): 13 to 32 s each on 16 vCPUs (AMD EPYC, Intel Xeon).", "r²SCAN bands of a bulk crystal, in VASP (1 atoms): 272 s on 16 vCPUs (AMD EPYC).", "PBEsol relaxation of a bulk crystal, in VASP, 2 runs (1 atoms): 5 to 12 s each on 16 vCPUs (AMD EPYC).", "PBEsol bands of a bulk crystal, in VASP (1 atoms): 67 s on 16 vCPUs (Intel Xeon).", "RPBE relaxation of a bulk crystal, in VASP, 2 runs (1 atoms): 11 to 16 s each on 16 vCPUs (AMD EPYC, Intel Xeon).", "RPBE bands of a bulk crystal, in VASP (1 atoms): 48 s on 16 vCPUs (Intel Xeon).", "PBEsol bands with spin–orbit coupling of a bulk crystal, in VASP (1 atoms): 193 s on 16 vCPUs (Intel Xeon).", "PBEsol relaxation of a film, in VASP, 2 runs (13 atoms): 523 to 1,841 s each on 16 vCPUs (AMD EPYC).", "r²SCAN relaxation of a film, in VASP (13 atoms): 2,297 s on 16 vCPUs (AMD EPYC).", "r²SCAN single point of a film, in VASP, 2 runs (13 atoms): 4,024 to 6,305 s each on 16 vCPUs (AMD EPYC).", "r²SCAN bands of a film, in VASP (13 atoms): 3,843 s on 16 vCPUs (AMD EPYC).", "r²SCAN single point of a bulk crystal, in VASP (1 atoms): 51 s on 16 vCPUs (Intel Xeon).", "PBEsol bands of a film, in VASP (13 atoms): 1,794 s on 16 vCPUs (Intel Xeon).", "PBEsol single point of a bulk crystal, in VASP (1 atoms): 38 s on 16 vCPUs (Intel Xeon).", "RPBE bands of a film, in VASP (13 atoms): 2,233 s on 16 vCPUs (Intel Xeon).", "RPBE single point of a bulk crystal, in VASP (1 atoms): 40 s on 16 vCPUs (Intel Xeon).", "PBEsol bands with spin–orbit coupling of a film, in VASP (13 atoms): 6,433 s on 16 vCPUs (AMD EPYC)."]}